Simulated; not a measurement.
{"formula": "Ni2RhSb", "space_group": "C2/m", "property": "magnetic ground state among collinear orders", "method": {"name": "r²SCAN", "program": "dft", "known_error": "On metals of V to Ni other than oxides and halides in our tests, it told rightly whether a magnet has a net moment or is an antiferromagnet in 82 of 96, made strong magnets' net moments 14% too large on average, and gave moments to 13 of 22 that have no magnetic order. Its competing phases and elements may have used any of our builds. Put on one zero, their energies agreed within 0.13 meV per atom in nine of ten, but about one magnetic run in fifty ended in another state."}, "notes": ["The moments are spins alone, and a site's is that within a sphere whose radius is about 0.4 of its atom's shortest bond.", "A label such as Ni1 counts that element's sites, in the structure's order.", "The values with spin–orbit coupling rest on a further run, with no atom moved and the spins started along c. All the others leave it out.", "Plain r²SCAN's moments in the antiferromagnetic metals that we tested were about right where the measured ones are large, but 1 to 2 μB too high where those are about 2 μB or less. Plain r²SCAN also gives moments, small or large, to many metals that have no magnetic order."], "caution": "Some of these results are doubtful; see the notes after them.", "values": {"magnetic_order": "antiferromagnetic", "kind_of_order_is_decided_in_this_method": true, "net_moment_μB_per_formula_unit": 0.0, "site_moments_μB": {"Ni1": [0.5, -0.5], "Ni2": [0.04, -0.04], "Rh": [0.12, -0.12, 0.05, -0.05]}, "with_spin_orbit": {"sizes_of_spin_moments_μB": {"Ni": {"from": 0.01, "to": 0.47}}}, "without_it_on_the_same_k_points": {"sizes_of_spin_moments_μB": {"Ni": {"from": 0.01, "to": 0.49}}}, "list_of_orders": [{"order": "the ground state's order (spins opposed in half of the Ni1–Ni1 pairs at 3.86 Å and 3/4 at 7.11 Å)", "energy_meV_per_magnetic_atom": -5.4}, {"order": "spins opposed in none of the Ni1–Ni1 pairs at 3.86 Å and all at 7.11 Å", "energy_meV_per_magnetic_atom": -1.2}, {"order": "no moments", "energy_meV_per_magnetic_atom": -0.8}, {"order": "spins opposed in all of the Ni1–Ni1 pairs at 3.86 Å and half at 7.11 Å (0.3 μB on Ni)", "energy_meV_per_magnetic_atom": -0.5}, {"order": "parallel spins", "energy_meV_per_magnetic_atom": 0}]}, "structure": {"cell": {"a": 8.205, "b": 3.861, "c": 7.721, "beta": 117.83}, "sites": [["Ni", "2a", 0, 0, 0], ["Ni", "2c", 0, 0, 0.5], ["Ni", "4i", 0.2477, 0, 0.3823], ["Rh", "4i", 0.2548, 0, 0.8695], ["Sb", "4i", 0.4995, 0, 0.2597]], "relaxed_in": "r²SCAN", "starting_structure": "a calculated one from the Alexandria database"}, "ground_state": {"method": "r²SCAN", "program": "dft", "energy_above_hull_meV_per_atom": 104}, "notes_on_the_results": {"notes": ["By their coarse meshes of k-points, the list's energies can be several meV off.", "Spins are opposed in half of the Ni1–Ni1 pairs at 3.86 Å and in 1/4 at 4.53 Å. DFT often gives a metal weak moments that the real one lacks, so this one's may not be real.", "This is the lowest state found from seven collinear starts. The list's distances and energies, per magnetic atom, are from rougher runs with fewer k-points, on the structure relaxed from parallel spins. With the full k-points, and relaxed only where that promised a gain, this state lies 6.0 meV per magnetic atom below parallel spins. Relaxing this order promised next to no gain, so its structure is the one to which the parallel start relaxed. The atoms that count as magnetic here are 1/4 of the Ni."]}}